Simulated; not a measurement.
{"formula": "AgGaTeSe", "space_group": "Cc", "property": "point defect", "of": {"defect": "Te on Se's site"}, "method": {"name": "DD-RSH-CAM supercell at one k-point, with the atoms held where r²SCAN+rVV10 left them after a search in PBEsol, and corrected for its size", "program": "VASP 6.6.1, with our DFT code for the band gap and the permittivities, and pydefect 0.10.1 for the correction", "known_error": "This sort of defect wasn't checked systematically, but donors' levels deeper than 0.1 eV were 0.4 eV from measured ones on average, and anion vacancies' 0.2 eV."}, "notes": ["Charges from +2 to −2 were calculated, in a supercell of 48 atoms whose images lie 11.2 Å apart. There, at one mean-value k-point, away from Γ, VASP relaxed 15 defect structures with PBEsol, and then, with r²SCAN+rVV10, the best at each charge that the defect held. A relaxation stops, often at its first step in the second functional, once it is predicted to gain under 4 meV more in the first or 8 meV in the second, and that gain is counted. One that runs out of steps may have up to 50 meV left. The size correction (after Kumagai and Oba) uses a static permittivity of 11.2 to 11.7 by axis.", "An electron that might trap itself beside it wasn't sought. Only the nearest neighbours are listed, so longer bonds may be left out.", "The remaining notes are on the crystal's structure and ground state.", "r²SCAN+rVV10 puts Cu's and Ag's filled d levels too high, so such a compound's gap is typically 0.6 to 1.1 eV too narrow, and can close."], "structure": {"cell": {"a": 8.706, "b": 8.704, "c": 7.113, "beta": 126.12}, "sites": [["Ag", "4a", 0, 0.135, 0], ["Ga", "4a", 0.0229, 0.3848, 0.4991], ["Te", "4a", 0.152, 0.1351, 0.7505], ["Se", "4a", 0.1268, 0.3899, 0.2485]], "relaxed_in": "r²SCAN+rVV10", "starting_structure": "a calculated one from the Open Quantum Materials Database"}, "values": {"host_band_gap_eV": 1.64, "stable_charges": [0], "transition_levels": []}, "ground_state": {"method": "r²SCAN+rVV10", "program": "our DFT code", "energy_above_hull_meV_per_atom": 12, "magnetic_order": "none"}, "notes_on_the_results": {"notes": ["VASP then ran DD-RSH-CAM on three of the defect's structures and on the perfect cell, with the atoms held. Those are the states that were stable in r²SCAN or might become so, and the hybrid hasn't tested any other charge. The valence-band top is the perfect cell's highest level, moved by r²SCAN's step from its k-point to the true top, and the gap of 1.6 eV is DD-RSH-CAM's by our DFT code. These values leave out spin–orbit coupling, which narrows the ground state's gap by 0.09 eV. DD-RSH-CAM's share of exact exchange falls from 100% at short range to 11% at long range, which is the inverse of the crystal's electronic permittivity, and is half way between at 0.4 Å.", "The defect is neutral at every Fermi level, with no level found in the gap. No positive state was found to be stable in the gap (though the crossing (+1/0) lies only 0.16 eV inside the valence band). No negative state was found to be stable in the gap.", "Counting from the valence-band top, the study from r²SCAN+rVV10's energies, in HSE06's gap of 1.3 eV, has no level in the gap.", "At a charge of 0, it has 2 Ga at 2.59 Å and 2 Ag at 2.74 Å, where Se had 2 Ga at 2.43 Å and 2 Ag at 2.64 Å."]}, "run_times": {"this_property": ["Our DFT code, r²SCAN DFPT permittivity and Born charges with their ground state (8 atoms, 180 k-points, further k-points of its own for the field's response): 4.0 min on 16 vCPUs (AMD EPYC).", "Our DFT code, RPA@r²SCAN dielectric matrix at one q-point with its ground state (8 atoms, 4 k-points, 908 empty bands, 150 eV screening cutoff): 34 s on 16 vCPUs (AMD EPYC).", "Our DFT code, DD-RSH-CAM single point (8 atoms, 75 k-points): 1.8 min on 16 vCPUs (AMD EPYC).", "Our DFT code, DD-RSH-CAM's screened stand-in single point with band energies (8 atoms, 75 k-points, bands at 2 k-points): 2.7 min on 16 vCPUs (AMD EPYC).", "Our DFT code, r²SCAN single point, 2 runs (8 atoms): 15 s (48 k-points) and 31 s (180 k-points) on 4 vCPUs (AMD EPYC).", "Our DFT code, r²SCAN single point with band energies (8 atoms, 5×5×5 k-mesh, bands at 171 k-points): 18 s on 16 vCPUs (AMD EPYC).", "Our DFT code, r²SCAN single point with band energies, 2 runs (8 atoms): 15 s (80 k-points, bands at 4 k-points) and 20 s (5×5×5 k-mesh, bands at 5 k-points) on 4 vCPUs (AMD EPYC).", "Our DFT code, HSE06 single point with band energies (8 atoms, 75 k-points, bands at 1 k-point): 1.8 min on 16 vCPUs (AMD EPYC).", "Our DFT code, HSE06 single point (8 atoms, 75 k-points): 94 s on 16 vCPUs (AMD EPYC).", "Our DFT code, r²SCAN DFPT Γ-point phonons, permittivity and Born charges with their ground state (8 atoms, 5×5×5 k-mesh, 294-point k-mesh for the density and further k-points of its own for the field's response): 3.2 min on 16 vCPUs (AMD EPYC).", "pydefect, finite-size charge corrections, 16 runs: 1 to 3 s each on 4 vCPUs, summing to 38 s.", "Its runs, timed or not, include those on the perfect crystal, and the semilocal search for the defect's structures."]}}